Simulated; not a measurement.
{"formula": "C10H10CdCl2N2S2", "space_group": "C2/c", "property": "effective masses", "method": {"name": "r²SCAN+rVV10 without spin–orbit coupling or phonons, as the bare bands' conductivity masses, averaged over each edge's carriers at 300 K", "program": "The DFT code and BoltzTraP2 26.3.1"}, "notes": ["A carrier's mass is the harmonic mean over directions.", "The distance to the next band is the least at one k-point, among the states within 0.1 eV of the edge.", "Values are capped at 50 mₑ. A heavier mass is only rough, and the interpolation's noise can make it far too light.", "Coordinates of k are in the reciprocal axes of the conventional cell.", "The remaining notes are on the crystal's structure and ground state.", "In a crystal of molecules, the gap in r²SCAN+rVV10 was typically 35 to 45% narrower than by G₀W₀ in our tests."], "values": {"electron_mass_mₑ": 4.1, "electron_masses_by_direction_mₑ": {"at 11° from c": 3.0, "along b": 3.5, "at 11° from the normal to the bc plane": 8.4}, "electron_density_of_states_mass_mₑ": 3.9, "effective_density_of_conduction_states_at_300_K_per_cm3": 2e+20, "conduction_bottom_at": "zone-boundary point k = (0, 1, 0)", "distance_to_the_next_conduction_band_eV": 0.0, "hole_mass_mₑ": 5.6, "hole_masses_by_direction_mₑ": {"at 8° from c": 2.8, "at 8° from the normal to the bc plane": 6.3, "along b": "over 50"}, "hole_density_of_states_mass_mₑ": 7.9, "effective_density_of_valence_states_at_300_K_per_cm3": 5.6e+20, "valence_top_at": "near k = (0.44, 0, −0.02)", "distance_to_the_next_valence_band_eV": 0.0}, "structure": {"cell": {"a": 9.288, "b": 11.365, "c": 13.344, "beta": 107.6}, "sites": [["N", "8f", 0.0142, 0.0588, 0.3805], ["H", "8f", 0.0151, 0.1497, 0.3823], ["H", "8f", 0.0141, 0.2744, 0.8821], ["H", "8f", 0.2239, 0.1672, 0.6924], ["H", "8f", 0.2448, 0.058, 0.4523], ["H", "8f", 0.2581, 0.163, 0.9511], ["Cd", "4e", 0, 0.4574, 0.25], ["C", "8f", 0.0148, 0.179, 0.8814], ["C", "8f", 0.1195, 0.1193, 0.6602], ["C", "8f", 0.121, 0.004, 0.1622], ["C", "8f", 0.1467, 0.0024, 0.4209], ["C", "8f", 0.1509, 0.1183, 0.9216], ["S", "8f", 0.2255, 0.4066, 0.7851], ["Cl", "8f", 0.0359, 0.3338, 0.4094]], "relaxed_in": "r²SCAN+rVV10", "starting_structure": "a measured one from the Crystallography Open Database"}, "ground_state": {"method": "r²SCAN+rVV10", "program": "dft", "energy_above_hull_meV_per_atom": 203, "magnetic_order": "none"}, "notes_on_the_results": {"notes": ["Holes, whose edge lies at a point near k = (0.44, 0, −0.02): 2.75 mₑ at 8° from c, 6.32 at 8° from the normal to the bc plane and 81 along b, with a harmonic mean of 5.62. Their density-of-states mass, with all bands and valleys, is 7.93 mₑ. At the edge's own wavevector, the next band lies 0.26 eV lower. Among the states within 0.1 eV of the edge, that vertical distance falls to zero."], "on_the_method": {"known_error": "We have no test on crystals of molecules or on bands as narrow as its electrons' and holes', whose masses depend strongly on the functional, and whose real carriers often hop as small polarons."}}, "run_times": {"this_property": ["r²SCAN+rVV10 single point with band energies, 7 runs (54 atoms, 18 k-points): from 9 s (bands at 1 k-point) to 53 s (bands at 320 k-points) on 16 vCPUs (AMD EPYC), summing to 3.4 min.", "BoltzTraP2, band interpolation and Boltzmann transport (54 atoms, 7 bands, 459 irreducible k-points): 10 s on 4 vCPUs (AMD EPYC).", "Together these used 55 vCPU-minutes."]}}